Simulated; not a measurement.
{"formula": "LaRuPtGa2", "space_group": "P4/nmm", "property": "relaxed structure and formation energy", "method": {"name": "r²SCAN", "program": "our DFT code", "known_error": "On alloys and other crystals with few anions or none in our tests, it missed measured formation enthalpies by 0.05 eV per atom and volumes by 1.5% on average. Its competing phases and elements may have used any of our builds. Put on one zero, their energies agreed within 0.13 meV per atom in nine of ten, but about one magnetic run in fifty ended in another state."}, "notes": ["A learned potential took the relaxation's first steps, and DFT finished it. No distortion of lower symmetry was looked for, except any that an order of spins or orbitals brings, so the crystal may be unstable against one.", "The values with spin–orbit coupling rest on a further run, with no atom moved. All the others leave it out. In our tests on six compounds, our DFT code and VASP differed by 0.01 eV per atom on average in the coupling's effect on the formation energy.", "The hull is built from a list of measured and predicted phases of these elements, in the same method. Most of those were relaxed by a learned potential and then loosely by DFT, which in a few left the potential's cell as it was.", "In our tests the cohesive energies of 22 transition metals missed by 0.4 eV per atom on average, and a compound carries its elements' errors in proportion.", "The states at the Fermi level are averaged over about 0.1 eV.", "A label such as Ga1 counts that element's sites, in the structure's order.", "The formation energy is relative to double hcp La, hcp Ru, fcc Pt and α-Ga.", "Our list of phases has no other structure of this formula, so none was compared."], "values": {"formation_energy_eV_per_atom": -0.816, "energy_above_hull_meV_per_atom": 6, "cohesive_energy_eV_per_atom": 5.13, "band_gap_eV": 0.0, "states_at_fermi_level_per_eV_per_atom": 0.65, "unenhanced_sommerfeld_coefficient_mJ_per_K2_per_mol_of_atoms": 1.52, "density_g_per_cm3": 9.86, "volume_Å3_per_atom": 19.35, "magnetic_order": "none", "formation_energy_with_spin_orbit_eV_per_atom": -0.805, "band_gap_with_spin_orbit_eV": 0.0, "states_at_fermi_level_with_spin_orbit_per_eV_per_atom": 0.63, "dimensions_of_bonding": 3, "is_polar": false, "nearest_neighbours_Å": {"Ru–Ga": 2.5, "Pt–Ga": 2.53, "La–Ru": 3.12}, "neighbours": {"La": "4 Ru at 3.12 Å, 9 Ga (1 at 3.30, 4 at 3.32 and 4 at 3.49 Å) and 4 Pt at 3.48 Å", "Ru": "4 Ga at 2.50 Å, 4 La at 3.12 Å and 4 Ru at 3.15 Å", "Pt": "5 Ga (1 at 2.53 and 4 at 2.54 Å) and 4 La at 3.48 Å", "Ga1": "4 Pt at 2.54 Å, 4 Ga at 3.15 Å and 4 La at 3.49 Å", "Ga2": "4 Ru at 2.50 Å, 1 Pt at 2.53 Å and 5 La (1 at 3.30 and 4 at 3.32 Å)"}, "shortest_distances_of_other_pairs_Å": {"Pt–Pt": 3.97}, "lowest_mixture_of_other_formulas": [{"formula": "La2RuPt3Ga4", "space_group": "P-4m2", "share_of_atoms": 0.667, "formation_energy_eV_per_atom": -0.975, "structure_is_from": "Alexandria"}, {"formula": "LaRuGa2", "space_group": "Pnma", "share_of_atoms": 0.267, "formation_energy_eV_per_atom": -0.643, "structure_is_from": "OQMD"}, {"formula": "Ru", "share_of_atoms": 0.067}], "energy_above_that_mixture_meV_per_atom": 6}, "structure": {"origin_choice": 2, "cell": {"a": 4.458, "c": 9.732}, "sites": [["La", "2c", 0.25, 0.25, 0.2237], ["Ru", "2a", 0.75, 0.25, 0], ["Pt", "2c", 0.25, 0.25, 0.6243], ["Ga", "2b", 0.75, 0.25, 0.5], ["Ga", "2c", 0.25, 0.25, 0.8848]], "relaxed_in": "r²SCAN", "before_relaxation": {"source": "a calculated one from the Open Quantum Materials Database", "space_group": "P4/nmm", "origin_choice": 2, "cell": {"a": 4.456, "c": 9.912}, "sites": [["La", "2c", 0.25, 0.25, 0.2234], ["Ru", "2a", 0.75, 0.25, 0], ["Pt", "2c", 0.25, 0.25, 0.6273], ["Ga", "2b", 0.75, 0.25, 0.5], ["Ga", "2c", 0.25, 0.25, 0.8831]]}}, "notes_on_the_results": {"notes": ["The relaxed crystal is itself among the listed phases, one from OQMD.", "No lower state came from starting with parallel or opposed spins."]}, "run_times": {"relaxation_and_ground_state": ["The learned potential PET-MAD, first guess at the structure, which DFT may not use (10 atoms): 11 s on 4 vCPUs (Intel Xeon).", "Our DFT code, r²SCAN single point, 9 runs (10 atoms): from 10 s (192 k-points, light settings) to 23 s (192 k-points, spin-polarised, light settings) on 4 vCPUs (AMD EPYC), summing to 2.2 min.", "Our DFT code, r²SCAN single point, 3 runs (20 atoms, spin-polarised, light settings): from 15 s (98 k-points) to 22 s (96 k-points) on 16 vCPUs (AMD EPYC), summing to 52 s.", "Our DFT code, r²SCAN relaxation (10 atoms, 196 k-points, 5 steps): 24 s on 4 vCPUs (AMD EPYC).", "Our DFT code, r²SCAN single point with band energies (10 atoms, 256 k-points, bands at 126 k-points): 12 s on 16 vCPUs (AMD EPYC).", "Our DFT code, r²SCAN single point with density of states (10 atoms, 147 k-points, 1,176-point k-mesh for the density of states): 11 s on 16 vCPUs (AMD EPYC).", "Our DFT code, r²SCAN+SOC single point with density of states (10 atoms, 147 k-points, 1,176-point k-mesh for the density of states): 26 s on 16 vCPUs (AMD EPYC).", "Together these used 38 vCPU-minutes."]}}